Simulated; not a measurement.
{"subject": "Diffusion of one Ru adatom on Ta(110) with Ti in a quarter of its top layer", "series": ["Adatoms on Ta(110) with Ti in a quarter of its top layer, in which the adatom changes", "Ru adatoms on Ta(110), with a solute in a quarter of its top layer, in which the solute changes"], "substrate": "The cell has Ta₆₀Ti₄ and one adatom, in 11.37 × 11.37 Å at 109°, and is 22.4 Å high. It was cut from the bcc crystal (a = 3.281 Å in PBEsol), with close-packed rows along x, and its lowest 32 atoms are held. The added element's arrangement is a chosen model, p(2×2), and wasn't compared with others, such as mixed, clustered or misfitted ones. The clean slab was relaxed in each semilocal method, also from one random shake, which found nothing lower by over 0.02 eV. No other reconstruction was tried, whatever the real face does.", "method": {"PBEsol": "Plane-wave PAW in the DFT code, with a cutoff of 420 eV (the middle of a smooth one), 3 × 3 k-points centred on Γ, Gaussian smearing of 0.15 eV extrapolated to zero, and a dipole correction. Sites and saddles were run without spin, unless a test of each found a lower magnetic state. Each site and saddle is converged to 0.03 eV/Å on DFT's own forces, and each saddle's DFT curvature along its path is negative or nearly zero, unless a doubt says otherwise. Forces had an SCF tolerance of 1e-6 eV an atom, which is looser than the default. Each energy had the default, and the program's search for lower electronic states. In a magnetic slab that search keeps the order of the slab's moments.", "r²SCAN+rVV10": "Converged in the same way at its own lattice constant (+0.4%), with a cutoff of 450 eV. Its points began at PBEsol's, and it had no search of its own for other sites or paths.", "RPBE": "Converged in the same way at its own lattice constant (+1.8%), with a cutoff of 420 eV. Its points began at PBEsol's, and it had no search of its own for other sites or paths.", "search": "The learned potential PET-MAD-S v1.6.0 and then PET-OMAD-S v1.0.0, corrected to this case's 24 PBEsol points, proposed the structures. From 13 unlike places it found 2 sites and traced 4 paths between sites, and 5 exchanges with one surface atom, of which DFT followed the lowest if it came within about 0.6 eV of the hops. Every energy here is DFT's, but which sites a saddle joins, and the stability of each point in other directions, rest on that corrected potential. An exchange that DFT didn't follow can still end far below the adatom's lowest site.", "left_out": "The energies have no zero-point or thermal part, and no spin–orbit coupling. The cell is neutral, and the surface has no defects but those named."}, "known_errors": ["No measurement on a strained, capped, alloyed or partly covered metal was compared. Against 87 measured barriers on flat faces, mostly of metals, r²SCAN+rVV10's median error is 26% (0.08 eV), more often too high than too low, which misses our mark of 20%. Between cases that share an adatom or a substrate and differ by over 0.1 eV, it has the right order in 169 of 186 pairs, with a mean error of 47% of the mean difference. The measurements have errors too, and those of different laboratories sometimes differ severalfold. On the 67 that all three have, the median errors are 25% in r²SCAN+rVV10, 26% in PBEsol and 19% in RPBE.", "Against 26 measured adsorption energies of metal atoms, nearly all on metals, r²SCAN+rVV10's median error is 26% (0.53 eV; always guessing the measured median gives 15%), and it binds too strongly in 21. That misses our mark of 10%.", "A harder search from other starts, begun on another potential, was made for 24 random cases of this sort. It changed none of 31 barriers by over 0.03 eV, and 2 more had a value in only one of the searches. Rearranged structures are only met by chance, and it met one over 0.1 eV below the usual search's lowest in 1 of those cases. In one its lowest site was 1.6 eV (20%) higher.", "In 15 random cases on flat metals, two more layers with a finer k-mesh and more vacuum changed barriers by a mean of 0.01 eV (2% of their mean size) and at most 0.03 eV, and adsorption energies by a mean of 0.04 eV (1% or less of their mean size) and at most 0.14 eV. In 1 case the larger cell gave no barrier. In one more the two cells' lowest sites were unlike structures, 2.8 eV apart.", "In 11 random cases on flat metals, a wider cell changed barriers by a mean of 0.01 eV (3% of their mean size) and at most 0.07 eV, and adsorption energies by a mean of 0.04 eV (1% of their mean size) and at most 0.11 eV. In one more the two cells' lowest sites were unlike structures, 1.1 eV apart."], "meanings": "An adsorption energy is from the clean slab and the free atom, and is negative where the atom binds. A barrier for hopping is the highest saddle on the lowest route that was found from the adatom's lowest site to a copy of it, less that site's energy. A structure counts as rearranged, and not as a site, if an atom of the slab has left its place, or if the adatom lies over 2 Å below where it would touch the slab from above (by covalent radii).", "doubts": ["Some of these results are doubtful; see the notes after them."], "energies_eV": {"barrier for hopping, in the easiest direction": {"PBEsol": 0.741, "r²SCAN+rVV10": 0.792, "RPBE": 0.688}, "adsorption energy": {"PBEsol": -7.83, "r²SCAN+rVV10": -6.933, "RPBE": -6.48}}, "agreement_between_methods": ["The barrier for hopping spans 0.104 eV among these 3 methods, or 14% of their mean size.", "The adsorption energy spans 1.350 eV among these 3 methods, or 19% of their mean size.", "They agree on the sign of each energy that more than one of them gives."], "rates_per_second": {"about": "At 25, 100, 250 and 400 °C, for crossing one copy of that saddle from the site that its barrier counts from, by transition-state theory with no tunnelling or recrossing. Every method takes PBEsol's prefactors, which treat the adatom alone, on a held slab, as a quantum harmonic oscillator. The prefactors haven't been checked against measurements, and an error of 0.1 eV in a barrier changes a rate 49-fold at 25 °C and 5.6-fold at 400 °C.", "hopping, in the easiest direction": {"prefactor": "1.8e12, 1.8e12, 1.8e12, 1.8e12 (from vibrations of 1.8, 4.3 and 6.7 THz at the site, and 4.2 and 6.9 THz across the saddle)", "PBEsol": "5.3e-1, 1.7e2, 1.3e5, 5.0e6", "r²SCAN+rVV10": "7.3e-2, 3.6e1, 4.2e4, 2.1e6", "RPBE": "4.2e0, 9.1e2, 4.2e5, 1.3e7", "fastest_over_slowest": "57, 25, 10, 6"}}, "routes_in_PBEsol": {"barrier for hopping, in the easiest direction": "Routes of this height span the whole plane. On the corrected potential one of them has 2 moves, of 2.8 and 2.9 Å, and advances by (-1.9, 5.4) Å."}, "sites_and_saddles_in_PBEsol": {"lowest site": {"place": "0.2 Å from a long bridge (the lattice's own site)", "nearest_neighbours_A": "2 Ta at 2.41, 1 Ta at 2.65", "height_over_the_clean_slab's_outermost_atom_A": 1.66, "most_displaced_atom_of_the_slab": "Ti, by 0.14 Å", "adatom's_Bader_charge_e": -0.96, "adatom's_Hirshfeld_moment_muB": 0.0, "change_in_the_work_function_eV": -0.19, "atoms_around_the_adatom_A": "Ru 0.00 0.00 0.00; Ta -0.80 -1.48 -1.72; Ta 1.13 1.25 -1.72; Ta -1.76 1.24 -1.55; Ti 2.02 -1.43 -1.52; Ta 0.16 -0.11 -3.94"}, "saddle of the hop": {"energy_over_the_lowest_site_eV": 0.741, "place": "a short bridge", "nearest_neighbours_A": "2 Ta at 2.36", "height_over_the_clean_slab's_outermost_atom_A": 1.76, "most_displaced_atom_of_the_slab": "Ti, by 0.26 Å", "adatom's_Bader_charge_e": -0.88, "adatom's_Hirshfeld_moment_muB": 0.0, "change_in_the_work_function_eV": -0.18, "adatom's_rough_share_of_the_motion_along_the_path": 0.88, "atoms_around_the_adatom_A": "Ru 0.00 0.00 0.00; Ta -0.69 1.38 -1.78; Ta 0.43 -1.46 -1.80; Ti 2.08 1.13 -1.63; Ta -2.37 -1.29 -1.67; Ta 3.30 -1.42 -1.76; Ti -3.56 1.29 -1.73"}, "other site 1": {"energy_over_the_lowest_site_eV": 0.108, "place": "a long bridge (the lattice's own site)", "nearest_neighbours_A": "1 Ti at 2.29, 1 Ta at 2.43, 2 Ta at 2.74", "height_over_the_clean_slab's_outermost_atom_A": 1.62, "most_displaced_atom_of_the_slab": "Ta, by 0.13 Å", "adatom's_Bader_charge_e": -0.96, "adatom's_Hirshfeld_moment_muB": 0.0, "change_in_the_work_function_eV": -0.18, "atoms_around_the_adatom_A": "Ru 0.00 0.00 0.00; Ti -0.89 -1.26 -1.69; Ta 1.03 1.46 -1.65; Ta 1.90 -1.25 -1.52; Ta -1.81 1.38 -1.52; Ta 0.07 0.10 -3.91"}}, "clean_surface": {"work_function_eV": {"PBEsol": 4.75, "r²SCAN+rVV10": 4.79, "RPBE": 4.51}, "top_layer's_d_band_centre_from_the_Fermi_level_eV": {"PBEsol": {"Ta": 1.14, "Ti": 1.35}}, "largest_Hirshfeld_moment_of_an_atom_muB": {"PBEsol": 0.0, "r²SCAN+rVV10": 1.17, "RPBE": 0.0}}, "free_atom": {"moment_muB": {"PBEsol": 4.0, "r²SCAN+rVV10": 4.0, "RPBE": 4.0}}, "notes_on_the_results": {"doubts": ["The clean slab is magnetic in r²SCAN+rVV10 (up to 1.17 μB on an atom), but not in PBEsol and RPBE. That magnetism may be an error of the functional, which its values then carry."]}, "run_times": ["r²SCAN+rVV10 relaxation of a bulk metal in the DFT code (1 atoms): 12 s on 8 vCPUs (AMD EPYC).", "r²SCAN+rVV10 relaxation of a clean slab (64 atoms): 2,977 s on 16 vCPUs (AMD EPYC).", "PBEsol relaxation of a bulk metal in the DFT code (1 atoms): 8 s on 8 vCPUs (AMD EPYC).", "PBEsol relaxation of a clean slab, 2 runs (64 atoms): 382 to 608 s each on 16 vCPUs (AMD EPYC, Intel Xeon).", "search for sites and paths on the learned potential PET-MAD-S v1.6.0 (65 atoms): 474 s on 8 vCPUs (Intel Xeon).", "PBEsol single points that steer the search in the DFT code, 6 runs (65 atoms): 69 to 502 s each on 16 vCPUs (AMD EPYC, AMD EPYC 9755, Intel Xeon).", "search for sites and paths on the learned potential PET-OMAD-S v1.0.0, corrected to the DFT points so far, 4 runs (65 atoms): 113 to 454 s each on 8 vCPUs (AMD EPYC).", "PBEsol points that settle a minimum, and its search for lower states, in the DFT code, 2 runs (65 atoms): 686 to 792 s each on 16 vCPUs (Intel Xeon).", "PBEsol points that settle a saddle, and its search for lower states, in the DFT code, 2 runs (65 atoms): 1,024 to 1,303 s each on 16 vCPUs (AMD EPYC 9755, Intel Xeon).", "PBEsol single point of a clean slab, with the search for lower states, in the DFT code (64 atoms): 521 s on 16 vCPUs (AMD EPYC).", "PBEsol states of a free atom in the DFT code (1 atoms): 14 s on 8 vCPUs (AMD EPYC).", "PBEsol single points for the adatom's vibrations in the DFT code, 2 runs (65 atoms): 335 to 523 s each on 16 vCPUs (AMD EPYC).", "r²SCAN+rVV10 single point of a clean slab, with the search for lower states, in the DFT code (64 atoms): 1,190 s on 16 vCPUs (Intel Xeon).", "r²SCAN+rVV10 states of a free atom in the DFT code (1 atoms): 40 s on 8 vCPUs (AMD EPYC).", "r²SCAN+rVV10 points that settle a minimum, and its search for lower states, in the DFT code, 2 runs (65 atoms): 3,226 to 3,493 s each on 16 vCPUs (AMD EPYC).", "r²SCAN+rVV10 points that settle a saddle, and its search for lower states, in the DFT code, 2 runs (65 atoms): 5,265 to 6,519 s each on 16 vCPUs (AMD EPYC, AMD EPYC 9755).", "RPBE relaxation of a bulk metal in the DFT code (1 atoms): 9 s on 8 vCPUs (AMD EPYC).", "RPBE relaxation of a clean slab, 2 runs (64 atoms): 286 to 1,716 s each on 16 vCPUs (Intel Xeon).", "RPBE single point of a clean slab, with the search for lower states, in the DFT code (64 atoms): 884 s on 16 vCPUs (Intel Xeon).", "RPBE states of a free atom in the DFT code (1 atoms): 16 s on 8 vCPUs (AMD EPYC).", "RPBE points that settle a minimum, and its search for lower states, in the DFT code, 2 runs (65 atoms): 891 to 2,420 s each on 16 vCPUs (Intel Xeon).", "RPBE points that settle a saddle, and its search for lower states, in the DFT code, 2 runs (65 atoms): 743 to 827 s each on 16 vCPUs (AMD EPYC, AMD EPYC 9R45)."]}